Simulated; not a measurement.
{"formula": "Cu3VTe4", "space_group": "P-43m", "property": "band gap", "method": {"name": "HSE06, without phonons or spin–orbit coupling, but for the values that name the coupling", "program": "dft", "known_error": "In our tests on nine compounds of Cu with an early transition metal, HSE06 was usually too wide, by 0.3 eV on average, and in two such oxides of Ag it was within 0.25."}, "notes": ["The change that spin–orbit coupling makes to the gap is from HSE06 made self-consistent with it."], "values": {"band_gap_eV": 1.1, "gap_type": "indirect", "valence_top_at": "R", "conduction_bottom_at": "M", "least_direct_gap_eV": 1.34, "least_direct_gap_at": "M", "band_gap_with_spin_orbit_eV": 0.99, "least_direct_gap_with_spin_orbit_eV": 1.35}, "structure": {"cell": {"a": 5.846}, "sites": [["Cu", "3c", 0, 0.5, 0.5], ["V", "1b", 0.5, 0.5, 0.5], ["Te", "4e", 0.2467, 0.2467, 0.2467]], "relaxed_in": "r²SCAN+rVV10", "starting_structure": "a calculated one from the Materials Project"}, "ground_state": {"method": "r²SCAN+rVV10", "program": "dft", "energy_above_hull_meV_per_atom": 0, "band_gap_eV": 0.73, "band_gap_with_spin_orbit_eV": 0.64, "magnetic_order": "none"}, "run_times": {"this_property": ["HSE06 single point with band energies, 2 runs (8 atoms): 34 s (3×3×3 k-mesh, bands at 3 k-points) and 2.1 min (5×5×5 k-mesh, bands at 4 k-points) on 16 vCPUs (AMD EPYC).", "HSE06 single point (8 atoms, 5×5×5 k-mesh): 44 s on 16 vCPUs (Intel Xeon).", "HSE06+SOC single point with band energies (8 atoms, 3×3×3 k-mesh, bands at 3 k-points): 4.0 min on 16 vCPUs (AMD EPYC).", "Together these used 2.0 vCPU-hours."]}}